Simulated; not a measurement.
{"formula": "Ba5(AsO4)2(SO4)S", "space_group": "Pm", "property": "band gap", "method": {"name": "HSE06, without phonons or spin–orbit coupling, but for the values that name the coupling", "program": "dft", "known_error": "In our tests on 150 semiconductors to which it gave 1 to 4 eV, HSE06 missed the measured gap by 0.3 eV on average, and was up to about 1 eV too narrow in ionic ones."}, "notes": ["Coordinates of k are in the reciprocal axes of the conventional cell."], "structure": {"cell": {"a": 10.541, "b": 7.735, "c": 10.565, "beta": 119.77}, "sites": [["Ba", "1a", 0, 0, 0], ["Ba", "1a", 0.2151, 0, 0.4712], ["Ba", "1a", 0.463, 0, 0.2425], ["Ba", "1b", 0.2358, 0.5, 0.0109], ["Ba", "1b", 0.462, 0.5, 0.4745], ["Ba", "1b", 0.9797, 0.5, 0.2204], ["Ba", "2c", 0.5622, 0.252, 0.9148], ["Ba", "2c", 0.892, 0.2477, 0.5729], ["As", "1a", 0.2636, 0, 0.8573], ["As", "1a", 0.8141, 0, 0.201], ["As", "1b", 0.6473, 0.5, 0.2804], ["As", "1b", 0.8492, 0.5, 0.8233], ["S", "1a", 0.6066, 0, 0.6574], ["S", "1b", 0.1924, 0.5, 0.6194], ["S", "2c", 0.2289, 0.25, 0.2476], ["O", "1a", 0.0802, 0, 0.7445], ["O", "1a", 0.3555, 0, 0.7626], ["O", "1a", 0.6288, 0, 0.1183], ["O", "1a", 0.6953, 0, 0.8196], ["O", "1a", 0.7046, 0, 0.5936], ["O", "1a", 0.8978, 0, 0.386], ["O", "1b", 0.118, 0.5, 0.7082], ["O", "1b", 0.3539, 0.5, 0.7161], ["O", "1b", 0.5705, 0.5, 0.0964], ["O", "1b", 0.7383, 0.5, 0.8968], ["O", "1b", 0.7522, 0.5, 0.6382], ["O", "1b", 0.8333, 0.5, 0.3671], ["O", "2c", 0.1464, 0.3433, 0.5269], ["O", "2c", 0.3193, 0.1779, 0.9646], ["O", "2c", 0.5135, 0.1567, 0.6105], ["O", "2c", 0.5981, 0.3218, 0.3386], ["O", "2c", 0.8579, 0.1772, 0.137], ["O", "2c", 0.9577, 0.3229, 0.8715]], "relaxed_in": "r²SCAN", "starting_structure": "a calculated one from the Materials Project"}, "values": {"band_gap_eV": 3.84, "gap_type": "direct", "valence_top_at": "Γ", "conduction_bottom_at": "Γ", "least_direct_gap_eV": 3.84, "band_gap_with_spin_orbit_eV": 3.84}, "ground_state": {"method": "r²SCAN", "program": "dft", "energy_above_hull_meV_per_atom": 16, "band_gap_eV": 3.12, "magnetic_order": "none"}, "notes_on_the_results": {"notes": ["The valence bands are as high at the zone-boundary point k = (0.5, 0, −0.5), to within 0.01 eV.", "Spin–orbit coupling doesn't change the gap in r²SCAN on this structure, and so is taken not to change HSE06's."]}, "run_times": {"this_property": ["HSE06 single point with band energies (42 atoms, 9 k-points, bands at 3 k-points): 47 s on 16 vCPUs (AMD EPYC).", "r²SCAN+SOC single point with band energies (42 atoms, 16 k-points, with a search for the band edges over many further k-points): 6.5 min on 16 vCPUs (AMD EPYC).", "Together these used 1.9 vCPU-hours.", "Of these, the runs added for a study of the band edges with spin–orbit coupling (methods run: r²SCAN+SOC) used 1.7 vCPU-hours.", "A calculation may also rest on runs that weren't added for it."]}}